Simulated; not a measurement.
{"formula": "Bi2Ge2Te5", "space_group": "R3m", "property": "Pockels effect", "method": {"name": "r²SCAN perturbation theory for χ⁽²⁾, the Raman tensors and the Born charges, and r²SCAN+rVV10 finite displacements for the vibrations at Γ, in a clamped cell at 0 K and at low optical frequency", "program": "The DFT code, with our own scripts for combining those by Veithen, Gonze and Ghosez's formula", "known_error": "The error of these figures isn't known, since our tests against measurement counted no such run."}, "notes": ["Where a cation has a lone pair, as Pb, Bi and Sn can, r²SCAN can greatly overstate the polar distortion, as it did in PbTiO₃ and Sn₂P₂S₆.", "The remaining notes are on the crystal's structure and ground state.", "Without spin–orbit coupling, the gap in r²SCAN+rVV10 of a compound of Pb, Bi or Po can be far wider than the real one, as it is in PbTe and Bi₂Te₃.", "With spin–orbit coupling a gap in r²SCAN+rVV10 is usually too narrow, so it needn't be nearer the real one than the gap without."], "caution": "Some of these results are doubtful; see the notes after them.", "values": {"largest_r_pm_per_V": null, "largest_n3r_pm_per_V": null, "largest_n3r_over_the_permittivity_along_the_field_pm_per_V": null}, "structure": {"cell": {"a": 4.264, "c": 54.364}, "sites": [["Bi", "3a", 0, 0, 0], ["Bi", "3a", 0, 0, 0.4108], ["Ge", "3a", 0, 0, 0.1944], ["Ge", "3a", 0, 0, 0.5936], ["Te", "3a", 0, 0, 0.1099], ["Te", "3a", 0, 0, 0.2999], ["Te", "3a", 0, 0, 0.5025], ["Te", "3a", 0, 0, 0.7045], ["Te", "3a", 0, 0, 0.9013]], "relaxed_in": "r²SCAN+rVV10", "starting_structure": "a calculated one from the Alexandria database"}, "ground_state": {"method": "r²SCAN+rVV10", "program": "dft", "energy_above_hull_meV_per_atom": 48, "magnetic_order": "none"}, "notes_on_the_results": {"notes": ["This run failed a check, so its figures are only in these notes, as calculated, and aren't given as values. In r²SCAN+rVV10 the least direct gap is only 0.43 eV, under our limit of 0.7 eV, below which a response of third order depends strongly on the gap, and may not be converged.", "The electrons' response keeps r²SCAN's own gap, which is about 0.5 eV on its k-mesh, though a mesh can miss the band edges. The cell is clamped, as above its acoustic resonances, so the part that a piezoelectric strain adds is left out.", "r in pm/V, with its electrons' and its ions' parts in brackets, and x along a and z along c: r₃₃ = −32.3 (−26.7, −5.55), r₅₁ = −14.1 (−12.1, −1.99), r₁₃ = −7.96 (−7.96, 0.00), r₂₂ = +4.99 (+5.48, −0.50), and symmetry gives the rest.", "The largest coefficient for any polarisation of the light and direction of the field is 32.3 pm/V, for light polarised along c and a field along c. The clamped permittivity along that field is 27.6.", "Of that coefficient, taken as positive, the electrons give +26.7 pm/V and the ions +5.55. The ions' largest parts come from the vibrations at 142 cm⁻¹ (+2.03 pm/V, with its kinetic energy 51% on Te and 46% on Bi), 70 cm⁻¹ (+1.59 pm/V, with 62% on Te, 20% on Bi and 18% on Ge) and 38 cm⁻¹ (+1.18 pm/V, with 59% on Te, 23% on Ge and 19% on Bi).", "The electrons' refractive index n at low frequency is 5.895 for light polarised across c and 4.780 along it. A field E changes the refractive index n by −n³rE/2.", "The product n³r reaches 3775 pm/V, for light polarised at θ = 46° from z and φ = 30° from x, and a field at θ = 40° from z and φ = 30° from x. There n is 5.275 and r is 25.7 pm/V, of which the electrons give +22.6 pm/V and the ions +3.14. The ions' largest parts come from the vibrations at 99 cm⁻¹ (+2.75 pm/V, with its kinetic energy 85% on Te and 11% on Bi) and 128 cm⁻¹ (+1.93 pm/V, with 58% on Ge and 40% on Te).", "The ratio of n³r to the clamped permittivity along the field reaches 128 pm/V, for about the same light and field as r.", "Spin–orbit coupling, which this response leaves out, closes the crystal's calculated gap, and if it closes the real one these values don't hold.", "The remaining notes are on the crystal's structure and ground state.", "Another structure of this formula, one from the Materials Project in space group P-3m1, lies 12 meV per atom below the crystal.", "Spin–orbit coupling takes the ground state's density of states at the Fermi level from 0.00 to 0.04 per eV per atom."]}, "run_times": {"this_property": ["r²SCAN DFPT Raman tensors and χ⁽²⁾ with their ground state (9 atoms, 49 k-points, 2,646-point k-mesh for the density and further k-points of its own for the field's response): 64 min on 16 vCPUs (AMD EPYC).", "r²SCAN+rVV10 finite-difference Γ-point phonons with their ground state (9 atoms, 169 k-points): 1.8 min on 16 vCPUs (AMD EPYC).", "r²SCAN DFPT permittivity and Born charges with their ground state (9 atoms, 169 k-points, 1,728-point k-mesh for the density and further k-points of its own for the field's response): 10 min on 16 vCPUs (AMD EPYC).", "Together these used 20 vCPU-hours."]}}